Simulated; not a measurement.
{"formula": "Ca2V2O7", "space_group": "C2/m", "property": "point defect", "of": {"defect": "Li on Ca's site"}, "method": {"name": "r²SCAN supercell at one k-point, searched from several starting structures in PBEsol, corrected for its size, and set against HSE06's band edges", "program": "VASP 6.6.1, with our DFT code for the band edges and the permittivity, and pydefect 0.10.1 for the correction", "known_error": "Twenty-four acceptors' levels were 0.26 eV from measured ones on average, and mostly too deep; formation energies were 0.5 eV off for Schottky and Frenkel pairs, nearly all in halides, and a like calculation of neutral oxygen vacancies was 0.8 eV off."}, "notes": ["Charges from +1 to −1 were calculated, in a supercell of 66 atoms whose images lie 9.9 Å apart. There, at one mean-value k-point, away from Γ, VASP relaxed ten defect structures with PBEsol, and then, with r²SCAN, the best at each charge that the defect held. A relaxation stops, often at its first step in the second functional, once it is predicted to gain under 4 meV more in the first or 8 meV in the second, and that gain is counted. One that runs out of steps may have up to 50 meV left. The size correction (after Kumagai and Oba) uses a static permittivity of 8.1 to 10.2 by axis.", "Only the nearest neighbours are listed, so longer bonds may be left out. In such a compound of V, HSE06's gap may be too wide as well as too narrow, and the levels' depths err with it. The edges' error also passes into the formation energies of charged states, and of those with a shallow or localised carrier.", "The remaining notes are on the crystal's structure and ground state.", "In our tests on thirteen oxides of pentavalent V, the gap in r²SCAN was from 13% narrower than the measured one to 30% wider, and more often wider."], "caution": "Some of these results are doubtful; see the notes after them.", "structure": {"cell": {"a": 7.221, "b": 9.262, "c": 4.951, "beta": 102.31}, "sites": [["Ca", "4g", 0, 0.3054, 0], ["V", "4i", 0.225, 0, 0.4105], ["O", "2c", 0, 0, 0.5], ["O", "4i", 0.3864, 0, 0.7123], ["O", "8j", 0.2408, 0.1503, 0.2227]], "relaxed_in": "r²SCAN", "starting_structure": "a calculated one from the Alexandria database"}, "values": {"host_band_gap_eV": 4.78, "stable_charges": [0, -1], "transition_levels": [{"charges": "0/-1", "above_valence_band_eV": 1.05, "below_conduction_band_eV": 3.72}], "formation_energy_with_fermi_level_at_valence_band_top_eV": {"+1": 3.04, "0": 2.37, "-1": 3.43}, "formation_energy_with_fermi_level_in_mid_gap_eV": 1.04, "growth_for_these_energies": {"favours_the_defect": "most", "chemical_potentials_from_elements_at_0_K_eV": {"Li": -3.34, "Ca": -6.73}, "in_equilibrium_with": ["O₂ gas at 1000 K and 1 bar", "solid LiVO₃ from the Materials Project"]}, "unpaired_electrons": {"0": 1, "-1": 0}, "capture_of_a_carrier": {"charge_before": 0, "captures": "electron", "zero_phonon_line_eV": 3.72, "relaxation_energy_eV": 1.07, "mean_phonon_energy_meV": 74, "huang_rhys_factor": 14.5, "classical_barrier_to_nonradiative_capture_eV": 1.64, "emission_peak_if_radiative_eV": 2.65, "emission_width_at_300_K_eV": 0.7}}, "ground_state": {"method": "r²SCAN", "program": "our DFT code", "energy_above_hull_meV_per_atom": 0, "magnetic_order": "none"}, "notes_on_the_results": {"notes": ["Aligned by the mean electrostatic potential, HSE06's valence-band top lies 0.68 eV below r²SCAN's, and its conduction-band bottom 0.53 eV above r²SCAN's, whose gap is 3.57 eV with the supercell's settings. Unless it is said below, a deep level stays put while those edges move, so its depth changes by that edge's shift.", "At a charge of −1, it has 4 O at 2.04 to 2.28 Å, where Ca had 6 O at 2.34 to 2.40 Å (of which 2 O are now 2.86 to 3.02 Å away), and lies 0.5 Å off the site. At a charge of 0, with one unpaired electron and 73% of the atoms' spin on two O, it has 6 O at 2.12 to 2.47 Å, where Ca had 6 O at 2.34 to 2.40 Å.", "At a charge of +1 it or the atoms near it can rearrange, but the best such structure that was found misses being stable by 0.67 eV where it comes nearest: it has 4 O at 2.00 to 2.20 Å, where Ca had 6 O at 2.34 to 2.40 Å (of which 2 O are now 2.79 to 2.90 Å away), and lies 0.5 Å off the site, and 2 O atoms have moved 0.8 Å towards the defect's site, and two O have formed a bond of 1.47 Å.", "At a charge of 0 the defect can capture an electron from the conduction-band bottom, which frees 3.72 eV. The atoms then move, by 3.6 amu^½ Å in mass-weighted distance, and give 1.07 eV to phonons, so the emission peaks at 2.65 eV. Of that relaxation, 0.28 eV is the correction for the cell's size, mostly for the ions' polarisation beyond it. The motion and its forces are only those within the cell. By the forces that set off that motion, the phonons' mean energy is 74 meV, and so the Huang–Rhys factor is 15. That makes the band 0.66 eV wide at half its height in the cold, and 0.70 eV at 300 K. The two states' parabolas cross 1.6 eV up, which is the classical barrier to capture without light. Any error in HSE06's gap passes into these energies. Stiff modes rule the phonons' mean energy, so the Huang–Rhys factor is a lower bound. The electron is taken from its band's edge, though by this method it first traps itself in this crystal, by 0.57 eV, which would lower the zero-phonon line by as much. In our tests in GaN, this method's emission peaks were 0.15 to 0.9 eV too low.", "O₂ is taken as no richer than at 1000 K and 1 bar, and all else is at 0 K. With the Fermi level less than 1.35 eV below the conduction-band bottom its energy is below zero, so it would form until it had pushed the Fermi level back."]}, "run_times": {"this_property": ["Our DFT code, r²SCAN single point (11 atoms, 60 k-points): 8 s on 4 vCPUs (AMD EPYC).", "Our DFT code, HSE06 single point with band energies (11 atoms, 36 k-points, bands at 4 k-points): 43 s on 16 vCPUs (AMD EPYC).", "Our DFT code, r²SCAN single point with band energies (11 atoms, 135 k-points, bands at 4 k-points): 10 s on 4 vCPUs (AMD EPYC).", "Our DFT code, r²SCAN DFPT Γ-point phonons, permittivity and Born charges with their ground state (11 atoms, 60 k-points, further k-points of its own for the field's response): 19 s on 16 vCPUs (AMD EPYC).", "pydefect, finite-size charge corrections, 10 runs: 2 to 4 s each on 4 vCPUs (Intel Xeon), summing to 25 s.", "Its runs, timed or not, include those on the perfect crystal, and any on an element, but not those behind its hull of competing phases."]}}